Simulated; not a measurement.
{"formula": "BaGaB4O8(OH)·H2O", "space_group": "P-1", "property": "orbital make-up of the electronic states", "method": {"name": "r²SCAN, with Löwdin's projections of the states", "program": "our DFT code", "known_error": "In our tests on 61 crystals, our DFT code and VASP agreed within 0.05 eV on a centre and 1 point on a share nine times in ten, but another choice of orbitals often changes a share by 10 to 60% of itself, and typically moves a centre by 0.1 eV, or by 0.3 for an early metal's d and 0.7 for a metal's p."}, "notes": ["Our DFT code projects the states on free atoms' orbitals, made orthogonal by Löwdin's method, and our own script averages over energy, so counts and shares are approximate.", "A shell's centre is the mean energy of the middle 80% of its filled states, over all its element's atoms, and its marks are the means around their 10% and 90% points. Its count includes its share of the bonds, so a formally empty shell has one too.", "What a shell has below the lowest energy that is counted, as in the 2s bands of N, O and F, is left out, so its count can be short.", "Energies are from the valence-band top, and states are counted down to −12 eV, or −17 for Ba 5p and Ga 4s. A shell may have gaps between its marks, so its centre is a mean and needn't be a level. Weight in a distant band can pull a mark far out, and the centre too.", "The shares of the highest filled and the lowest empty state are means over any states that are degenerate with them. Those within 0.3 eV can differ, since a flatter band nearby can outweigh that state.", "The empty d shell of Ba is projected on for the shares, and not for the counts.", "The d shell of Ba is wide enough to take in part of the neighbours' states, so its weight in the filled states can be too high.", "These states are calculated without spin–orbit coupling, which would split Ba 5p.", "The remaining notes are on the crystal's structure and ground state.", "The gap in r²SCAN is typically 20 to 30% too narrow, by our tests."], "caution": "Some of these results are doubtful; see the notes after them.", "values": {"filled_shells": {"Ba 5p": {"electrons_per_atom": 5.9, "centre_eV": -9.97, "lower_mark_eV": -10.0, "upper_mark_eV": -8.6}, "Ga 4s": {"electrons_per_atom": 0.5, "centre_eV": -5.9, "lower_mark_eV": -7.7, "upper_mark_eV": -2.7}, "Ga 4p": {"electrons_per_atom": 0.8, "centre_eV": -3.74, "lower_mark_eV": -6.1, "upper_mark_eV": -1.3}, "H 1s": {"electrons_per_atom": 0.4, "centre_eV": -6.35, "lower_mark_eV": -7.3, "upper_mark_eV": -3.3}, "B 2p": {"electrons_per_atom": 1.1, "centre_eV": -4.62, "lower_mark_eV": -7.3, "upper_mark_eV": -2.2}, "O 2p": {"electrons_per_atom": 5.0, "centre_eV": -2.78, "lower_mark_eV": -6.9, "upper_mark_eV": -0.5}}, "shares_within_0.3_eV_of_the_valence_band_top_percent": {"O 2p": 96, "Ba 5d": 1, "B 2p": 1, "the rest": 2}, "shares_within_0.3_eV_of_the_conduction_band_bottom_percent": {"H 1s": 13, "Ga 4s": 9, "O 2p": 5, "Ba 5d": 2, "B 2p": 2, "Ga 4p": 1, "the rest": 68}, "shares_of_the_highest_filled_state_percent": {"O 2p": 96, "the rest": 3}, "shares_of_the_lowest_empty_state_percent": {"H 1s": 13, "Ga 4s": 8, "O 2p": 3, "Ba 5d": 2, "B 2p": 1, "Ga 4p": 1, "the rest": 72}}, "structure": {"cell": {"a": 7.093, "b": 7.145, "c": 9.865, "alpha": 106.93, "beta": 91.07, "gamma": 119.22}, "sites": [["Ba", "2i", 0.0791, 0.2935, 0.2065], ["Ga", "2i", 0.3918, 0.9098, 0.1185], ["H", "2i", 0.142, 0.33, 0.5281], ["H", "2i", 0.1519, 0.1062, 0.4703], ["H", "2i", 0.3786, 0.8253, 0.4042], ["B", "2i", 0.0633, 0.2513, 0.8556], ["B", "2i", 0.2996, 0.6002, 0.7942], ["B", "2i", 0.3745, 0.7619, 0.5902], ["B", "2i", 0.4423, 0.3664, 0.8455], ["O", "2i", 0.0895, 0.4311, 0.8207], ["O", "2i", 0.086, 0.1854, 0.4459], ["O", "2i", 0.1179, 0.8904, 0.1025], ["O", "2i", 0.2334, 0.2042, 0.856], ["O", "2i", 0.2477, 0.5944, 0.6471], ["O", "2i", 0.3166, 0.6969, 0.4422], ["O", "2i", 0.3664, 0.8247, 0.8987], ["O", "2i", 0.3789, 0.6434, 0.1197], ["O", "2i", 0.461, 0.028, 0.3281], ["O", "2i", 0.4703, 0.5429, 0.8036]], "relaxed_in": "r²SCAN", "starting_structure": "a measured one from the Crystallography Open Database"}, "ground_state": {"method": "r²SCAN", "program": "our DFT code", "energy_above_hull_meV_per_atom": 1, "magnetic_order": "none"}, "notes_on_the_results": {"notes": ["The highest energy at which Ba 5p holds most of the states is −9.88 eV, and the next band begins 1.45 eV above that.", "The rest of the states lies in shells that aren't named, such as most elements' outer s, or in no orbital, as between the atoms. At the conduction-band bottom it is so large that the named shells are a poor description. Most metals' empty p shells aren't projected on, so their neighbours' counts and shares take in part of that weight."]}, "run_times": {"this_property": ["Our DFT code, r²SCAN single point with density of states, 2 runs (38 atoms, 60 k-points, 540-point k-mesh for the density of states): 1.7 to 2.0 min each on 16 vCPUs (AMD EPYC).", "Of these, the runs added for the analysis of the shells (methods run: r²SCAN) used 32 vCPU-minutes.", "Of these, the runs added for the analysis of the band edges (methods run: r²SCAN) used 27 vCPU-minutes.", "A calculation may also rest on runs that weren't added for it."]}}